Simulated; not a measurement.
{"molecule": "CrBr2", "what": "The cross section and rate for the ionisation of chromium dibromide by electrons, with its polarisability, in the gas", "formula": "Br2Cr", "about": "Each species is calculated as one molecule in vacuum, in its lowest form found. Molecules are chosen to fill series, and some have never been made.", "series": ["The ions of MBr2, in the gas", "The ions of CrX2, in the gas", "The ions of CrOₙBr2, in the gas", "The ions of CrBrₙ, in the gas"], "method": {"structure": "The lowest form found of the neutral, a quintet, from starts that the learned potential OrbMol-v2 proposed. It was relaxed in ωB97X-D3(BJ), in PySCF.", "cross_section": "The binary-encounter-Bethe (BEB) model of Kim and Rudd (Phys. Rev. A 50, 3954), a formula with no fitted constant, on the binding and kinetic energies of Hartree–Fock orbitals from PySCF 2.15.1. Those are in def2-TZVP. The level with the largest share (69%) of the orbital that ωB97X-D3(BJ)'s ion lacks is moved to ωB97M-V's vertical ionisation energy, as is any that lies above that, and the others keep Hartree–Fock's energies, which are often too deep. The rates depend strongly on those levels, so they're rougher than the peak. It's the total over all the ions that a collision gives, but leaves out excitation followed by autoionisation. Orbitals of like energies are listed together. Atoms beyond Ne have that basis uncontracted, and SBKJC core potentials, after Huo and Kim (Chem. Phys. Lett. 319, 576). Ionisation from those cores is left out.", "on_G₀W₀'s_levels": "The same sum, on ωB97X-D3(BJ)'s orbitals in that basis, with their binding energies from PySCF's G₀W₀ (density-fitted, by analytic continuation), and with no level moved. Each estimates a band of the photoelectron spectrum, without spin–orbit coupling, though beyond about 20 eV a real band often breaks up into satellites. Levels that DFT puts deeper than 40 eV only keep DFT's energies, and are marked so. A level's make-up is Löwdin's, in the free atoms' orbitals. Each spin has levels of its own, which only roughly stand for the ion's multiplets.", "dipole_and_polarisability": "ωB97M-V without its VV10 term, in PySCF, with all electrons in x2c-TZVPPall and diffuse functions. The polarisability is the electronic part alone, from the dipole in small static fields."}, "checks_against_measurements": ["On 1 measured peak cross section of a transition metal's compound, BEB on Hartree–Fock's levels is off by 0.30 Å² (2.0%), but that is too few to judge. BEB on G₀W₀'s levels is off by 9.7%.", "The rates, and the cross sections away from the peak, aren't checked.", "On 23 measured first photoelectron bands of transition metals' compounds (mostly closed shells), G₀W₀ is off by a mean of 0.25 eV (2.6%) and at most 0.7 eV, which passes the limit of 5% that was set beforehand. Their deeper levels aren't checked.", "On 16 measured polarisabilities (of hydrides, halides, three metallocenes and OsO4), ωB97M-V is off by a mean of 0.31 Å³ (3.6%), which passes the limit of 6% that was set beforehand, as do its trends. It had no case like this one, so this counts as unchecked."], "doubts": ["Some of these results are doubtful; see the notes after them."], "vertical_ionisation_energy_eV": {"ωB97M-V": 9.79, "PBE0-D3(BJ)": 9.45, "r²SCAN-D4": 9.08, "B2GP-PLYP-D3(BJ)": 9.95, "CCSD(T)": 9.59}, "Hartree–Fock_orbitals_[binding_eV,kinetic_eV,electrons]": [[10.7, 30.1, 1, "moved to the ionisation energy"], [11.1, 21.5, 1], [11.3, 17.7, 6], [12.1, 22.1, 2], [12.2, 33.2, 1], [13.0, 20.0, 1], [15.8, 134.4, 1], [16.2, 146.9, 1], [16.6, 138.8, 1], [17.4, 134.6, 1], [27.4, 14.1, 4], [56.0, 82.7, 1], [57.9, 82.6, 2], [67.5, 84.4, 2], [68.9, 84.0, 1], [93.3, 45.4, 1], [102.1, 45.8, 1]], "BEB_cross_section_Å²": {"10 eV": 0.0142, "12 eV": 0.475, "15 eV": 2.55, "20 eV": 5.47, "30 eV": 8.78, "50 eV": 11.0, "70 eV": 11.2, "100 eV": 10.6, "200 eV": 8.18, "500 eV": 4.76, "1000 eV": 2.88}, "its_peak": {"eV": 64, "Å²": 11.2}, "BEB_rate_coefficient_for_Maxwellian_electrons_m³_per_s": {"kT = 2 eV": {"value": 3.5e-16, "with_the_methods'_highest_and_lowest_ionisation_energies": [3.5e-16, 3.9e-16]}, "kT = 3 eV": {"value": 3e-15, "with_the_methods'_highest_and_lowest_ionisation_energies": [3e-15, 3.2e-15]}, "kT = 5 eV": {"value": 1.9e-14, "with_the_methods'_highest_and_lowest_ionisation_energies": [1.9e-14, 2e-14]}, "kT = 10 eV": {"value": 9.1e-14, "with_the_methods'_highest_and_lowest_ionisation_energies": [9e-14, 9.3e-14]}}, "on_G₀W₀'s_levels": {"G₀W₀_levels_[binding_eV,kinetic_eV,electrons,make-up]": [[9.8, 64.2, 1, "77% Br 4p, 21% Cr 3d"], [10.3, 57.4, 1, "62% Br 4p, 24% Cr 3d"], [10.8, 61.4, 1, "57% Br 4p, 34% Cr 3d"], [10.9, 30.9, 1, "90% Br 4p"], [11.0, 18.1, 3, "96% Br 4p"], [11.0, 20.2, 2, "92% Br 4p"], [11.6, 24.2, 1, "92% Br 4p"], [11.7, 31.8, 1, "83% Br 4p"], [11.7, 132.8, 1, "89% Cr 3d"], [11.8, 118.3, 1, "77% Cr 3d"], [12.3, 102.5, 1, "76% Cr 3d, 23% Br 4p"], [12.5, 22.6, 1, "83% Br 4p"], [13.3, 78.2, 1, "51% Cr 3d, 42% Br 4p"], [23.6, 14.3, 4, "93% Br 4s"], [51.0, 82.5, 1, "100% Cr 3p", "DFT's"], [52.3, 82.4, 2, "100% Cr 3p", "DFT's"], [56.8, 83.8, 3, "100% Cr 3p", "DFT's"], [82.1, 45.1, 1, "99% Cr 3s", "DFT's"], [86.6, 45.6, 1, "99% Cr 3s", "DFT's"]], "BEB_cross_section_Å²": {"10 eV": 0.00955, "12 eV": 0.674, "15 eV": 2.84, "20 eV": 5.77, "30 eV": 9.26, "50 eV": 11.7, "70 eV": 12.0, "100 eV": 11.5, "200 eV": 9.05, "500 eV": 5.32, "1000 eV": 3.23}, "its_peak": {"eV": 67, "Å²": 12.0}, "BEB_rate_coefficient_for_Maxwellian_electrons_m³_per_s": {"kT = 2 eV": 4e-16, "kT = 3 eV": 3.3e-15, "kT = 5 eV": 2.1e-14, "kT = 10 eV": 9.7e-14}, "agreement": "Its first level, at 9.77 eV, is within 1% of ωB97M-V's vertical ionisation energy without its spin–orbit shift. Its peak is 7% above that on Hartree–Fock's levels, and its rate at kT = 3 eV is 11% above theirs."}, "in_ωB97M-V": {"dipole_moment_D": 2.34, "mean_polarisability_Å³": 11.5}, "atoms_in_ωB97X-D3(BJ)_Å": "Cr 0.000 0.000 0.000; Br 2.154 0.858 0.040; Br -2.154 0.245 -0.825", "notes_on_the_results": {"doubts": ["In ωB97M-V, CrBr2⁺ at the neutral's structure is a mixture of spins (⟨S²⟩ is 4.14, against 3.75 for a pure quartet), and no energy is corrected for that."]}, "run_times": ["ωB97X-D3(BJ) relaxations of a neutral species, with its vibrations, and its single points in four functionals and with spin–orbit coupling, and its ions at that structure, its Hartree–Fock orbitals and its dipole in small fields, in PySCF (3 atoms): 577 s on 4 vCPUs (AMD EPYC).", "ωB97X-D3(BJ) single points of a neutral and its cation, with the neutral's Hartree–Fock orbitals and G0W0 levels, in PySCF (3 atoms): 87 s on 4 vCPUs (AMD EPYC)."]}